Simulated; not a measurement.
{"formula": "Mn2VGa", "space_group": "Fm-3m", "property": "relaxed structure and ground state", "method": {"name": "LDA", "program": "dft", "in_general": "The crystal is relaxed with density functional theory in a plane-wave PAW code, using LDA, the local density approximation, with spin. DFT starts from a learned potential's guess (PET-MAD or PET-OMat) where that lies near the starting structure, and from the starting structure too where the guess goes far. A few collinear magnetic orders are tried wherever a moment survives, and the relaxation keeps the starting symmetry unless such an order lowers it. All this is at 0 K, for perfectly ordered crystals, without zero-point energy, spin–orbit coupling, a Hubbard U or long-range dispersion forces.", "caveats": ["Its PAW files were made for PBE, and in tests two programs' LDA formation energies typically differed by 0.01 eV per atom, and by 0.02 in oxides."]}, "structure": {"cell": {"a": 5.669}, "sites": [["Mn", "8c", 0.25, 0.25, 0.25], ["V", "4a", 0, 0, 0], ["Ga", "4b", 0.5, 0.5, 0.5]], "relaxed_in": "LDA", "starting_structure": "a calculated one from the Materials Project", "before_relaxation": {"space_group": "Fm-3m", "cell": {"a": 6.058}, "sites": [["Mn", "8c", 0.25, 0.25, 0.25], ["V", "4a", 0, 0, 0], ["Ga", "4b", 0.5, 0.5, 0.5]]}}, "values": {"volume_Å3_per_atom": 11.39, "density_g_per_cm3": 8.4, "formation_energy_eV_per_atom": -0.205, "band_gap_eV": 0.0, "magnetic_order": "ferrimagnetic", "net_spin_moment_μB_per_formula_unit": 1.85, "largest_atomic_spin_moment_μB": 1.13}, "notes_on_the_results": {"notes": ["Relaxed Mn₂VGa: space group Fm-3m, 4 atoms in the primitive cell, 11.39 Å³ per atom, 8.40 g/cm³", "Neighbours: Mn has 4 V at 2.45 Å, 4 Ga at 2.45 Å and 6 Mn at 2.83 Å. V has 8 Mn at 2.45 Å and 6 Ga at 2.83 Å. Ga has 8 Mn at 2.45 Å and 6 V at 2.83 Å.", "DFT ends in this structure both from the starting structure and from a learned potential's guess.", "Formation energy: −0.205 eV per atom, from α-Mn (space group I-43m), bcc V (space group Im-3m) and α-Ga (space group Cmce).", "Magnetism: ferrimagnetic, with a net moment of 1.85 μB per formula unit (μ₀M = 0.474 T). The moments within atomic spheres, whose radii are about 0.4 of each atom's shortest bond and so grow with it, are Mn 1.13, V −0.45 μB.", "This is the lowest state found from 14 collinear starts. On the structure relaxed from parallel spins, rougher runs with fewer k-points give the states these energies in meV per Mn, by the share of pairs that are opposed: this order (all of Mn–V at 2.45 Å and none of Mn–Mn at 2.83 Å), 0; half of Mn–Mn at 2.83 Å (0.7 μB on Mn and 0.1 μB on V), +29; 2/3 of Mn–Mn at 2.83 Å (0.6 μB on Mn and no moment on V), +32. Some spins of a parallel start turned over by themselves, so there is no relaxed parallel state to compare with. The list leaves out the state without moments, which lies at +44.", "Band gap (LDA): none, so it is a metal. The density of states at the Fermi level, averaged over about 0.1 eV, is 0.80 per eV per atom. Its spin polarisation is 81%, in favour of the minority spin."]}, "run_times": {"this_calculation": ["LDA single point, 9 runs (spin-polarised): from 3 s (4 atoms, 6×6×6 k-mesh) to 2.1 min (8 atoms, 432 k-points, light settings) on 4 vCPUs, summing to 3.2 min.", "LDA single point (8 atoms, 432 k-points, spin-polarised, light settings): 20 s on 16 vCPUs (AMD EPYC).", "LDA relaxation, 4 runs (4 atoms, spin-polarised): from 8 s (7×7×7 k-mesh, 5 steps) to 14 s (17×17×17 k-mesh, 4 steps) on 4 vCPUs (Intel Xeon), summing to 40 s.", "LDA single point, 11 runs (light settings): from 4 s (4 atoms, 9×9×9 k-mesh) to 15 s (8 atoms, 432 k-points, spin-polarised) on 4 vCPUs, summing to 91 s.", "LDA single point with band energies (4 atoms, 17×17×17 k-mesh, bands at 145 k-points, spin-polarised): 15 s on 4 vCPUs (AMD EPYC).", "Together these used 28 vCPU-minutes."]}}